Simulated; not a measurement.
{"fragment": "CoCp(CO)", "formula": "CoC6H5O", "abbreviations": {"Cp": "cyclopentadienyl, C5H5"}, "face": "CoAl(110)", "about": "Part of a network of reactions for the thermal atomic layer deposition of CoAl on itself. The slab was cut from the crystal at rev-vdW-DF2's lattice (a = 2.839 Å), and is 6.2 Å thick, with its lowest 50% of atoms held and Al and Co outermost. It's the face that NiAl and RhAl have lowest in rev-vdW-DF2, and its surface energy is 5% above that of CoAl's own lowest, (210), at the middle of the film's range of chemical potentials. In rev-vdW-DF2's tests of this slab with Cl, CO and an adatom, a finer k-mesh than the energies' moved an energy of adsorption by up to 0.02 eV (0.8%), a wider cell (where the site was the same) by 0.006 eV (0.3%), and more held layers by 0.04 eV (1.9%), where the percentages are of those energies' mean size. The clean slab has no moment in rev-vdW-DF2, but r²SCAN+rVV10 has a magnetic state that is 41 meV an atom lower, which isn't used.", "method": "Plane-wave PAW DFT. rev-vdW-DF2 made the structures and vibrations, from starts that learned potentials proposed, and r²SCAN+rVV10, optB88-vdW and RPBE are single points on those structures. optB88-vdW is close kin to rev-vdW-DF2, so their agreement shows little, and RPBE has no dispersion, so it binds large fragments too weakly. A star marks what is adsorbed. Each fragment is alone in its cell on a clean face, where a film that grows is crowded and rough. Energies are electronic, with no zero-point energy unless they say so. The slab is Al32Co32, with its lowest 32 atoms held, in a cell of 0.91 nm² by 22.5 Å, with a dipole correction. Its k-mesh is 2×2 shifted for structures and 3×3 shifted for energies, which are extrapolated from a Gaussian smearing of 0.2 eV. Each energy had a search for lower electronic states. rev-vdW-DF2's also tested for a magnet, and the other methods have spin only where it found one. Free molecules and solids were relaxed in rev-vdW-DF2 too, in cells and meshes of their own, and each method has one cutoff for them and the slab. Atoms count as bonded within 1.22 times the sum of their covalent radii plus 0.1 Å, and hollows of different stacking aren't told apart. Wavenumbers are with the slab held still, so by the reduced mass the stretch of a bond to one of its atoms is too low, by up to about half where that atom is much the lighter.", "search": "The learned potential PET-MAD relaxed 112 starts, which were made by docking it at random sites. It then tried 96 changes to the lowest. Another learned potential relaxed 144 more starts. DFT relaxed 5 of the proposed structures.", "known_errors": ["Against 9 binding energies of H, O and small molecules on Ru, Rh and Ir, derived from measurements, the mean absolute error was 0.33 eV (29% of the mean size) in rev-vdW-DF2, 0.49 (43%) in r²SCAN+rVV10, 0.33 (29%) in optB88-vdW and 0.29 (25%) in RPBE. In rev-vdW-DF2, all of them were too strong. RPBE's error is mostly that of NH₃ and two alkanes, which it binds too weakly or not at all. In rev-vdW-DF2, 7 differences between them of over 0.2 eV (0.61 on average) were 25% off, and 100% had the right sign. So rev-vdW-DF2 missed our pass mark (0.2 eV and 25%, with differences under 50% off and 85% right in sign). Trends between faces are barely tested. No measured case had a halogen, a precursor or a large ligand, or was on Mo or a compound.", "In all 26 whole reactions that were checked against tabulated enthalpies (of metal halides, carbonyls and RuO₄), all four methods put the way from the gaseous precursor to the film too far uphill, by a mean 1.6 to 1.9 eV a molecule (47% to 57% of the mean size). Their spread doesn't show this error, and how it's shared among the steps is unknown.", "A random 75 early fragments were searched again, about three times as hard and from another seed. In rev-vdW-DF2 that found a state over 0.1 eV lower (3% of a mean formation energy) in 6 of them, by at most 0.8 eV. The larger ones among them had had about 50 to 65 starts on PET-MAD, where later ones have 112."], "first_starts_that_became_something_else_on_PET-MAD": {"Co(cyclo[CCHCHCHCH])(CO)* + H*": 1}, "formation_energy_eV": {"reaction": "Co(solid) + 6 CH4(g) + H2O(g) → CoCp(CO)* + 10.5 H2(g)", "rev-vdW-DF2": 5.65, "r²SCAN+rVV10": 6.5, "optB88-vdW": 5.62, "RPBE": 7.56, "range": "1.94 eV, 31% of their mean size (0.88 eV without RPBE)", "signs": "agree"}, "in_rev-vdW-DF2": {"bonded": "Co to 2 Al and 1 Co; C to 1 Al and 2 Co; O to 1 Co", "bonds_to_the_slab_Å": {"Co1–Al(s)": [2.38, 2.4], "Co1–Co(s)": [2.56], "C12–Co(s)": [1.89, 2.14], "C12–Al(s)": [2.26], "O13–Co(s)": [2.07]}, "own_bonds_Å": {"Co1–C2": 2.07, "Co1–C4": 2.11, "C2–C4": 1.44, "Co1–C6": 2.12, "C4–C6": 1.42, "Co1–C8": 2.07, "C6–C8": 1.43, "Co1–C10": 2.06, "C2–C10": 1.43, "C8–C10": 1.43, "Co1–C12": 1.85, "C12–O13": 1.26}, "bader_charge_e": -1.23, "bader_charges_e": {"Co1": -0.14, "C2": -0.11, "C4": -0.12, "C6": -0.09, "C8": -0.09, "C10": -0.09, "C12": 0.17, "O13": -1.1}, "work_function_eV": {"clean": 5.0, "with_it": 4.34}, "d_band_centre_of_the_bonded_atoms_when_clean_eV": -0.72, "largest_move_of_a_slab_atom_Å": 0.18, "wavenumbers_cm-1": "46 57 77 130 140 163 176 301 338 347 375 396 442 550 569 578 802 806 812 816 835 884 897 983 997 1038 1042 1105 1242 1334 1337 1396 1409 1412 3116 3132 3139 3144 3152", "poses_and_their_eV_above_it_on_the_structures_mesh": [["Co to 2 Al and 1 Co; C to 1 Al and 2 Co; O to 1 Co", 0.0], ["Co to 2 Al and 2 Co; C to 1 Co", 0.04], ["Co to 2 Al and 1 Co; C to 2 Al and 2 Co; O to 1 Al and 1 Co", 0.06], ["Co to 2 Al and 2 Co; C to 1 Al and 1 Co; O to 1 Al", 0.12], ["Co to 2 Al and 1 Co; C to 1 Co", 0.18]], "structure_Å": "Co1 0.00 0.00 1.76; C2 -1.28 0.98 3.07; H3 -2.28 1.32 2.84; C4 -0.07 1.77 2.92; H5 -0.03 2.80 2.57; C6 1.03 0.97 3.34; H7 2.07 1.27 3.33; C8 0.52 -0.30 3.75; H9 1.11 -1.15 4.09; C10 -0.91 -0.29 3.59; H11 -1.58 -1.12 3.80; C12 0.40 -1.75 1.32; O13 0.27 -2.86 1.89; Al(s) -1.17 -0.95 -0.10; Al(s) 0.65 1.37 -0.07; Co(s) 1.42 -1.03 -0.10; Co(s) -0.16 -3.25 -0.10"}, "run_times": ["a search for a fragment's poses with the learned potential PET-MAD (77 atoms): 588 s on 16 vCPUs (AMD EPYC).", "relaxations with a learned potential, and not DFT (77 atoms): 26 s on one shared H100.", "rev-vdW-DF2 relaxation of a slab, 6 runs (64 to 77 atoms): 17 to 647 s each on 16 vCPUs (AMD EPYC, Intel Xeon).", "rev-vdW-DF2 single point on a slab, with a search for lower electronic states, 4 runs (64 to 77 atoms): 11 to 412 s each on 16 vCPUs (AMD EPYC).", "r²SCAN+rVV10 single point on a slab, with a search for lower electronic states, 2 runs (64 to 77 atoms): 62 to 118 s each on 16 vCPUs (AMD EPYC).", "optB88-vdW single point on a slab, with a search for lower electronic states, 2 runs (64 to 77 atoms): 23 to 43 s each on 16 vCPUs (AMD EPYC).", "RPBE single point on a slab, with a search for lower electronic states, 2 runs (64 to 77 atoms): 15 to 39 s each on 16 vCPUs (AMD EPYC).", "rev-vdW-DF2 force constants of an adsorbate by finite differences in the DFT code, 3 runs (77 atoms): 271 to 432 s each on 16 vCPUs (AMD EPYC)."]}